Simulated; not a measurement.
{"conductor": "Ru (hcp)", "grain_boundary": "asymmetric 64° boundary (8 -9 1 12)/(3 2 -5 -18)", "guest": "C", "series": ["One C atom in each repeat of the asymmetric 64° boundary (8 -9 1 12)/(3 2 -5 -18) of Ru (hcp)"], "method_of_the_energies": "Plane-wave PAW DFT in our DFT code, at 0 K, without vibrations or spin–orbit coupling. The periodic cell has 288 atoms, and two boundaries about 16 Å apart, which an inversion makes alike. r²SCAN relaxed its atoms (to 0.015 eV/Å, on a coarser mesh, and without the program's test for saddles) and its third vector. The energies are single points on a mesh of 16 k-points in the whole zone, in a single layer along the normal, with a Gaussian smearing of 0.15 eV extrapolated to none, and with the search for lower electronic states on. Those in PBEsol and RPBE are on r²SCAN's structures, scaled evenly to each method's own bulk volume. The plane waves fade out smoothly around 540 eV in r²SCAN, 510 eV in PBEsol and 510 eV in RPBE. The segregation energy is the cost of moving the guest to the boundary from the perfect crystal, so a negative one favours the boundary. In the perfect crystal the guest has the lowest of 3 forms that r²SCAN relaxed, in holes that a learned potential proposed or in an atom's place. That cell is fixed, and has 144 sites and 66 k-points. Any of the host's atoms that are gained or lost count at the bulk's energy. The clean boundary has the same cutoffs and k-points.", "method_of_the_resistance": "Landauer transmission at zero bias between two semi-infinite perfect crystals, from plane-wave PAW DFT in our DFT code, in r²SCAN, PBEsol and LAK (the meta-GGA of Lebeda, Aschebrock and Kümmel), all on one structure. The junction's potential comes from a slab of 420 atoms, with about 15 Å or more of each crystal, k-points that span 38 Å or more, a Gaussian smearing of 0.1 eV and no search for lower electronic states. Each crystal's potential comes from a bulk run of its own. The plane waves fade out smoothly around 540 eV in r²SCAN, 510 eV in PBEsol and 570 eV in LAK. The conductance per area, G, is averaged over the electrons' energies at 300 K, with the atoms at rest, and is summed over 42 inequivalent k-points in r²SCAN, on a fixed mesh of 10×8. With G₁ and G₂ the perfect crystals' ballistic conductances, the specific resistance is 1/G − (1/G₁ + 1/G₂)/2, a formula that takes the arriving electrons' directions to be randomised. 1 fΩ m² is 10⁻¹⁵ Ω m². The junction is one boundary of the periodic cell, cut midway to the next on each side, and not relaxed again. The program's second, refined self-consistent run was left out.", "structure_found_by": "The clean boundary is the lowest that r²SCAN relaxed after a search on learned potentials. The learned potential PET-MAD relaxed one C atom in each of 186 of the boundary's holes, which gave 106 unlike sites that lie within 4 Å of its plane and beside a disturbed atom. This series takes that potential's three lowest, and others spread evenly over its ranks. This one was number 78 from the lowest, and r²SCAN relaxed it, with no annealing. The guests repeat with the cell.", "tests": "For three lone O and C atoms at such boundaries in Ru and Cu, finer meshes at the boundary changed the segregation energy by at most 0.025 eV (2.5%). A finer sum over k-points, with 15 Å of each crystal in place of 11, changed the added resistance by at most 3% of itself. Thicker grains weren't tested with a guest. Without one, grains about 1.7 times as thick changed the resistance by 7% in MoSi2, by 4% in Cu and by under 2% in seven other conductors. On 15 ordered grain boundaries in 11 conductors, 25 Å of each crystal in the slab changed the resistance by at most 0.5%. As a second code, SIESTA with TBtrans repeated 21 of our smaller general boundaries and faults in PBEsol, on the same structures and by the same formula. Of those, 9 had guests, and all were drawn at random. Our DFT code's whole resistance differed from SIESTA's by a median 0.9%, and by at most 19%.", "lab_check": "We found no usable measurement of what a known amount of an impurity adds to a boundary's resistance. On elemental metals' clean boundaries this method missed its lab check, as in earlier studies, since real polycrystals resisted up to several times as much. These energies haven't been compared with measurements.", "geometry": {"chosen": "At random, from the boundaries with unlike planes on the two sides that fit a small periodic cell, are turned by over 15° and lie over 10° from a symmetric one. It stands for a general boundary, but isn't a draw from a real film's.", "lower grain": {"plane": "(8 -9 1 12)", "along_x": "[-2 -5 7 -3]"}, "upper grain": {"plane": "(3 2 -5 -18)", "along_x": "[-5 -2 7 -3]"}, "disorientation_deg": 64, "that_smallest_equivalent_rotation's_axis_from_the_boundary's_normal_deg": 71, "largest_strain_of_either_grain_in_the_plane_percent": 0.09, "r²SCAN_lattice_constants_A": [2.704, 2.704, 4.262]}, "doubts": ["Some of these results are doubtful; see the notes after them."], "guests_per_nm2": 0.8, "segregation_energy_eV": {"r²SCAN": -0.72, "PBEsol": -0.64, "RPBE": -0.56}, "resistance": {"r²SCAN": {"specific_resistance_fOhm_m2": 0.748, "conductance_per_fOhm_m2": 0.7533, "perfect_crystal's_ballistic_conductance_per_fOhm_m2": {"lower grain": 1.69, "upper grain": 1.76}, "percent_of_channels_reflected": {"lower grain": 55.5, "upper grain": 57.3}, "percent_that_must_reflect_for_want_of_a_channel_at_the_same_wavevector_of_this_cell": {"lower grain": 2.0, "upper grain": 6.0}, "change_in_the_resistance_on_every_other_k_point_percent": -0.1}, "PBEsol": {"specific_resistance_fOhm_m2": 0.748, "conductance_per_fOhm_m2": 0.7514, "perfect_crystal's_ballistic_conductance_per_fOhm_m2": {"lower grain": 1.68, "upper grain": 1.75}, "percent_of_channels_reflected": {"lower grain": 55.3, "upper grain": 57.1}, "percent_that_must_reflect_for_want_of_a_channel_at_the_same_wavevector_of_this_cell": {"lower grain": 2.0, "upper grain": 6.0}, "change_in_the_resistance_on_every_other_k_point_percent": -0.1}, "LAK": {"specific_resistance_fOhm_m2": 0.754, "conductance_per_fOhm_m2": 0.7509, "perfect_crystal's_ballistic_conductance_per_fOhm_m2": {"lower grain": 1.7, "upper grain": 1.77}, "percent_of_channels_reflected": {"lower grain": 55.7, "upper grain": 57.6}, "percent_that_must_reflect_for_want_of_a_channel_at_the_same_wavevector_of_this_cell": {"lower grain": 2.0, "upper grain": 6.0}, "change_in_the_resistance_on_every_other_k_point_percent": -0.3}}, "its_range_across_methods_as_percent_of_their_mean": 0.8, "resistivity_that_one_such_boundary_across_a_line_every_10_nm_would_add_uOhm_cm": {"r²SCAN": 7.48, "PBEsol": 7.48, "LAK": 7.54}, "the_clean_boundary": {"r²SCAN_energy_J_m2": 2.11, "specific_resistance_fOhm_m2": {"r²SCAN": 0.692, "PBEsol": 0.692, "LAK": 0.699}}, "added_resistance": {"fOhm_m2": {"r²SCAN": 0.056, "PBEsol": 0.057, "LAK": 0.056}, "as_percent_of_the_clean": {"r²SCAN": 8.2, "PBEsol": 8.2, "LAK": 8.0}, "agreement": "Every method has the resistance rise.", "fOhm_m2_on_every_other_k_point": {"r²SCAN": 0.054, "PBEsol": 0.054, "LAK": 0.053}}, "the_boundary": {"about": "In r²SCAN, against the perfect crystal with as many atoms. An atom is disturbed if its dozen or so nearest neighbours lie, as a root mean square, over 0.26 Å from their places on either side. Those counts, the distances and the holes are of the host's atoms alone. A guest's neighbours reach to 1.25 times its shortest bond to another element, allowing for the atoms' sizes.", "guests": [{"height_over_the_boundary's_plane_A": -1.1, "neighbours_A": [["Ru", 1.95], ["Ru", 2.06], ["Ru", 2.06], ["Ru", 2.11], ["Ru", 2.13]], "Voronoi_volume_A3": 10.2, "Bader_charge_e": -0.79}], "the_guest_in_the_bulk": {"sort": "an added atom", "neighbours_A": [["Ru", 2.0], ["Ru", 2.0], ["Ru", 2.0], ["Ru", 2.0], ["Ru", 2.0], ["Ru", 2.0]], "Voronoi_volume_A3": 8.0, "Bader_charge_e": -0.9}, "farthest_that_a_host_atom_moved_A": 1.03, "with_the_guests": {"repeat's_area_A2": 124.5, "excess_volume_A3_per_A2": 0.32, "disturbed_atoms_per_nm2": 40.2, "thickness_of_their_layer_A": 6.0, "change_in_pairs_within_3.24_A_per_nm2": {"Ru–Ru": -21.7}, "shortest_distances_A": {"Ru–Ru": {"here": 2.33, "in_the_bulk": 2.64}}, "roomiest_hole's_distance_to_its_atoms_A": {"here": 2.23, "in_the_bulk": 1.89}}, "clean": {"repeat's_area_A2": 124.5, "excess_volume_A3_per_A2": 0.28, "disturbed_atoms_per_nm2": 32.9, "thickness_of_their_layer_A": 5.3, "change_in_pairs_within_3.24_A_per_nm2": {"Ru–Ru": -15.3}, "shortest_distances_A": {"Ru–Ru": {"here": 2.32, "in_the_bulk": 2.64}}, "roomiest_hole's_distance_to_its_atoms_A": {"here": 2.22, "in_the_bulk": 1.89}}}, "structure": {"repeat_in_the_plane_A": [[10.6408, 0.0, 0.0], [1.3638, 11.6981, 0.0]], "lower_crystal": {"fills_the_heights_below_A": 0.0, "vectors_A": [[-10.6408, 0.0, 0.0], [-1.3638, -11.6981, 0.0], [2.4041, -1.2175, 0.2169]], "atoms_A": [["Ru", 1.792, 7.584, -2.567], ["Ru", 1.282, 7.027, -0.036]]}, "atoms_between_A": [["Ru", 10.722, 4.656, 0.044], ["Ru", 3.685, 5.829, 0.183], ["Ru", 2.5, 3.449, 0.229], ["Ru", 6.094, 4.586, 0.372], ["Ru", 4.89, 2.228, 0.468], ["Ru", 8.494, 3.359, 0.604], ["Ru", 7.292, 1.014, 0.691], ["Ru", 0.243, 2.137, 0.823], ["Ru", 11.057, 11.493, 0.901], ["Ru", 2.672, 0.932, 1.059], ["Ru", 2.832, 10.291, 1.148], ["Ru", 6.419, 11.422, 1.268], ["Ru", 5.219, 9.054, 1.357], ["Ru", 8.841, 10.193, 1.502], ["Ru", 7.623, 7.856, 1.574], ["Ru", 11.231, 9.013, 1.671], ["Ru", 10.038, 6.626, 1.737], ["Ru", 2.997, 7.772, 1.919], ["Ru", 1.808, 5.438, 1.974], ["Ru", 4.22, 4.204, 2.123], ["Ru", 5.398, 6.557, 2.157], ["Ru", 7.798, 5.325, 2.341], ["Ru", 6.618, 2.962, 2.427], ["Ru", 10.232, 4.098, 2.576], ["Ru", 9.024, 1.729, 2.631], ["Ru", 1.961, 2.917, 2.751], ["Ru", 0.771, 0.56, 2.845], ["Ru", 4.435, 1.667, 3.034], ["Ru", 4.552, 11.035, 3.121], ["Ru", 6.934, 9.84, 3.304], ["Ru", 6.78, 0.457, 3.323], ["Ru", 10.566, 10.89, 3.462], ["Ru", 9.357, 8.561, 3.565], ["Ru", 1.088, 7.395, 3.612], ["Ru", 2.326, 9.757, 3.725], ["Ru", 4.691, 8.54, 3.887], ["Ru", 3.485, 6.22, 4.028], ["Ru", 7.128, 7.24, 4.109], ["Ru", 9.493, 6.043, 4.145], ["Ru", 5.95, 4.922, 4.19], ["Ru", 8.339, 3.669, 4.304], ["Ru", 3.662, 3.734, 4.51], ["Ru", 1.342, 4.859, 4.525], ["Ru", 2.499, 1.327, 4.692], ["Ru", 10.746, 2.567, 4.701], ["Ru", 6.168, 2.399, 5.016], ["Ru", 8.579, 1.084, 5.119], ["Ru", 4.882, 0.123, 5.233], ["Ru", 8.644, 10.502, 5.286], ["Ru", 0.29, 0.089, 5.38], ["C", 8.259, 8.483, 5.386], ["Ru", 3.996, 10.468, 5.611], ["Ru", 11.125, 9.436, 5.636], ["Ru", 6.352, 9.184, 5.742], ["Ru", 5.316, 6.812, 5.91], ["Ru", 1.582, 7.088, 5.976], ["Ru", 10.072, 4.745, 6.175], ["Ru", 7.437, 5.215, 6.285], ["Ru", 9.537, 7.375, 6.349], ["Ru", 4.051, 2.589, 6.531], ["Ru", 3.393, 5.273, 6.65], ["Ru", 3.342, 8.385, 6.77], ["Ru", 8.567, 2.836, 6.774], ["Ru", 1.503, 3.315, 6.948], ["Ru", 2.314, 0.798, 7.1], ["Ru", 6.913, 0.512, 7.172], ["Ru", 7.278, 7.514, 7.524], ["Ru", 1.987, 10.459, 7.548], ["Ru", 6.276, 3.074, 7.65], ["Ru", 6.627, 10.243, 7.896], ["Ru", 10.584, 1.293, 7.898], ["Ru", 1.011, 5.737, 7.93], ["Ru", 5.614, 5.6, 8.129], ["Ru", 10.976, 8.465, 8.142], ["Ru", 4.645, 0.986, 8.351], ["Ru", 10.253, 10.956, 8.525], ["Ru", 9.999, 3.852, 8.571], ["Ru", 4.99, 8.159, 8.585], ["Ru", 3.839, 3.66, 8.768], ["Ru", 9.234, 6.384, 8.823], ["Ru", 4.269, 10.701, 8.889], ["Ru", 8.162, 1.873, 9.089], ["Ru", 3.258, 6.205, 9.174], ["Ru", 8.574, 9.012, 9.246], ["Ru", 2.133, 1.691, 9.415], ["Ru", 7.554, 4.453, 9.485], ["Ru", 2.559, 8.755, 9.524], ["Ru", 7.887, 11.58, 9.72], ["Ru", 1.548, 4.182, 9.869], ["Ru", 1.794, 11.369, 9.95], ["Ru", 6.845, 7.001, 9.977], ["Ru", 5.77, 2.468, 10.164], ["Ru", 0.803, 6.803, 10.233], ["Ru", 6.145, 9.594, 10.381], ["Ru", 10.427, 2.191, 10.482], ["Ru", 10.777, 9.368, 10.584], ["Ru", 5.098, 5.029, 10.625], ["Ru", 4.052, 0.468, 10.801], ["Ru", 9.73, 4.816, 10.906], ["Ru", 4.413, 7.615, 11.034], ["Ru", 8.715, 0.224, 11.066], ["Ru", 3.395, 3.045, 11.273], ["Ru", 9.056, 7.385, 11.275], ["Ru", 3.699, 10.195, 11.405], ["Ru", 8.006, 2.824, 11.527], ["Ru", 2.696, 5.641, 11.68], ["Ru", 8.362, 9.945, 11.719], ["Ru", 1.666, 1.049, 11.904], ["Ru", 7.334, 5.381, 11.962], ["Ru", 2.001, 8.218, 12.083], ["Ru", 6.296, 0.831, 12.162], ["Ru", 0.974, 3.638, 12.349], ["Ru", 6.644, 7.973, 12.405], ["Ru", 1.319, 10.773, 12.521], ["Ru", 5.619, 3.409, 12.627], ["Ru", 10.928, 6.227, 12.751], ["Ru", 5.946, 10.548, 12.821], ["Ru", 9.892, 1.649, 12.975], ["Ru", 4.924, 5.992, 13.06], ["Ru", 10.253, 8.797, 13.188], ["Ru", 3.902, 1.419, 13.275], ["Ru", 9.216, 4.233, 13.417], ["Ru", 4.233, 8.57, 13.48], ["Ru", 9.546, 11.367, 13.601], ["Ru", 3.21, 4.012, 13.712], ["Ru", 8.53, 6.813, 13.839], ["Ru", 3.549, 11.136, 13.914], ["Ru", 7.5, 2.245, 14.063], ["Ru", 2.523, 6.59, 14.138], ["Ru", 7.84, 9.389, 14.27], ["Ru", 1.492, 2.015, 14.351], ["Ru", 6.814, 4.834, 14.505], ["Ru", 1.828, 9.16, 14.553], ["Ru", 5.787, 0.262, 14.703], ["Ru", 0.804, 4.605, 14.786], ["Ru", 6.118, 7.409, 14.924], ["Ru", 10.419, 0.029, 14.993], ["Ru", 5.093, 2.845, 15.144], ["Ru", 10.755, 7.18, 15.21], ["Ru", 5.433, 9.982, 15.356], ["Ru", 9.73, 2.613, 15.426], ["Ru", 4.404, 5.426, 15.585], ["Ru", 10.066, 9.747, 15.643], ["Ru", 3.378, 0.858, 15.795]], "upper_crystal": {"fills_the_heights_above_A": 15.827, "vectors_A": [[-10.6408, 0.0, 0.0], [-1.3638, -11.6981, 0.0], [-1.0267, -4.5604, 0.2167]], "atoms_A": [["Ru", 3.378, 0.862, 15.791], ["Ru", 2.183, -0.559, 13.913]]}}, "notes_on_the_results": {"doubts": ["The guest moved by 1.0 Å from the potential's site, and may now be at another of this series."]}, "run_times": ["relaxations of the guest in the boundary's holes, on the learned potential PET-MAD (288 atoms): 1,376 s on 32 vCPUs (AMD EPYC).", "r²SCAN relaxation of the boundary with its guest, in our DFT code (288 atoms): 43 s on one H200.", "r²SCAN single points of the grains' perfect crystals, in our DFT code, 2 runs (2 atoms): 10 to 17 s each on one H200.", "r²SCAN relaxation of the clean boundary, in our DFT code (286 atoms): 11 s on one H200.", "relaxations of the guest in the perfect crystal's holes, on the learned potential PET-MAD (145 atoms): 63 s on 16 vCPUs (Intel Xeon).", "r²SCAN relaxation of the guest in the perfect crystal, in our DFT code, 3 runs (144 to 145 atoms): 190 to 307 s each on 16 vCPUs (AMD EPYC).", "r²SCAN single point of the perfect supercell, in our DFT code (144 atoms): 56 s on 16 vCPUs (AMD EPYC).", "r²SCAN single point of the guest in the perfect crystal, in our DFT code (145 atoms): 96 s on one H200.", "r²SCAN single point of the perfect supercell, in our DFT code (144 atoms): 72 s on one H200.", "PBEsol relaxation of the bulk, in our DFT code (2 atoms): 8 s on 16 vCPUs (AMD EPYC).", "PBEsol single point of the guest in the perfect crystal, in our DFT code (145 atoms): 54 s on one H200.", "PBEsol single point of the perfect supercell, in our DFT code (144 atoms): 40 s on one H200.", "RPBE relaxation of the bulk, in our DFT code (2 atoms): 9 s on 16 vCPUs (AMD EPYC).", "RPBE single point of the guest in the perfect crystal, in our DFT code (145 atoms): 67 s on one H200.", "RPBE single point of the perfect supercell, in our DFT code (144 atoms): 44 s on one H200.", "r²SCAN single point of the bicrystal with its guests, in our DFT code (288 atoms): 133 s on one H200.", "PBEsol single point of the bicrystal with its guests, in our DFT code (288 atoms): 59 s on one H200.", "PBEsol single points of the grains' perfect crystals, in our DFT code (2 atoms): 16 s on one H200.", "RPBE single point of the bicrystal with its guests, in our DFT code (288 atoms): 58 s on one H200.", "RPBE single points of the grains' perfect crystals, in our DFT code (2 atoms): 11 s on one H200.", "r²SCAN single point of the bicrystal, in our DFT code (286 atoms): 116 s on one H200.", "PBEsol single point of the bicrystal, in our DFT code (286 atoms): 81 s on one H200.", "RPBE single point of the bicrystal, in our DFT code (286 atoms): 64 s on one H200.", "r²SCAN transmission in our DFT code, 2 runs (419 to 420 atoms): 437 to 468 s each on one H200.", "PBEsol transmission in our DFT code, 2 runs (419 to 420 atoms): 388 to 390 s each on one H200.", "LAK transmission in our DFT code, 2 runs (419 to 420 atoms): 487 to 496 s each on one H200.", "r²SCAN relaxation of the boundary with its guests taken out again, in our DFT code (286 atoms): 36 s on one H200."]}